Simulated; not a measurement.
{"formula": "CaZnSi2O6", "space_group": "C2/c", "property": "point defect", "of": {"defect": "Co on Zn's site"}, "method": {"name": "r²SCAN supercell at one k-point, searched from several starting structures in PBEsol, corrected for its size, and set against HSE06's band edges", "program": "VASP 6.6.1, with our DFT code for the band edges and the permittivity, and pydefect 0.10.1 for the correction", "known_error": "Twenty-nine levels of Ti to Cu, nearly all in tetrahedral semiconductors, were 0.2 eV from measured ones on average, but both in gaps of over 3.5 eV were 0.8 too high; formation energies were 0.5 eV off for Schottky and Frenkel pairs, nearly all in halides, and a like calculation of neutral oxygen vacancies was 0.8 eV off."}, "notes": ["Charges from +3 to −1 were calculated, in a supercell of 80 atoms whose images lie 9.8 Å apart. There, at one mean-value k-point, away from Γ, VASP relaxed 26 defect structures with PBEsol, and then, with r²SCAN, the best at each charge that the defect held. A relaxation stops, often at its first step in the second functional, once it is predicted to gain under 4 meV more in the first or 8 meV in the second, and that gain is counted. One that runs out of steps may have up to 50 meV left. The size correction (after Kumagai and Oba) uses a static permittivity of 8.1 to 10.8 by axis.", "The remaining notes are on the crystal's structure and ground state.", "The gap in r²SCAN is typically 20 to 30% too narrow, by our tests."], "caution": "Some of these results are doubtful; see the notes after them.", "values": {"host_band_gap_eV": 6.17, "stable_charges": [1, 0, -1], "further_charges_may_be_stable": true, "transition_levels": [{"charges": "+1/0", "above_valence_band_eV": 2.02, "below_conduction_band_eV": 4.15}, {"charges": "0/-1", "above_valence_band_eV": 5.4, "below_conduction_band_eV": 0.78}], "formation_energy_with_fermi_level_at_valence_band_top_eV": {"+1": -2.04, "0": -0.02, "-1": 5.38}, "formation_energy_with_fermi_level_in_mid_gap_eV": -0.02, "growth_for_these_energies": {"favours_the_defect": "most", "chemical_potentials_from_elements_at_0_K_eV": {"Co": 0.0, "Zn": -1.0}, "in_equilibrium_with": ["the phases into which the crystal would decompose, in its place", "elemental Co", "solid SiO₂ from the Materials Project", "solid Zn₂SiO₄ from the Materials Project", "solid Co₃O₄ from the Materials Project"]}, "unpaired_electrons": {"+1": null, "0": 3, "-1": 2}, "capture_of_a_carrier": {"charge_before": -1, "captures": "hole", "zero_phonon_line_eV": 5.4, "relaxation_energy_eV": 1.22, "mean_phonon_energy_meV": 67, "huang_rhys_factor": 18.2, "classical_barrier_to_nonradiative_capture_eV": 3.56, "emission_peak_if_radiative_eV": 4.18, "emission_width_at_300_K_eV": 0.73}}, "structure": {"cell": {"a": 9.815, "b": 8.95, "c": 5.256, "beta": 105.93}, "sites": [["Ca", "4e", 0, 0.2009, 0.25], ["Zn", "4e", 0, 0.5943, 0.25], ["Si", "8f", 0.2136, 0.0927, 0.7699], ["O", "8f", 0.1164, 0.4111, 0.1439], ["O", "8f", 0.1396, 0.2492, 0.6775], ["O", "8f", 0.1499, 0.0186, 0.005]], "relaxed_in": "r²SCAN", "starting_structure": "a measured one from the Crystallography Open Database"}, "ground_state": {"method": "r²SCAN", "program": "our DFT code", "energy_above_hull_meV_per_atom": 10, "magnetic_order": "none"}, "notes_on_the_results": {"notes": ["Aligned by the mean electrostatic potential, HSE06's valence-band top lies 0.92 eV below r²SCAN's, and its conduction-band bottom 0.29 eV above r²SCAN's, whose gap is 4.97 eV with the supercell's settings. Unless it is said below, a deep level stays put while those edges move, so its depth changes by that edge's shift.", "It isn't clear whether one of its orbitals shifts with a band edge from r²SCAN to HSE06, which leaves its level (+2/+1) unsettled.", "At a charge of +1, it has 6 O at 1.93 to 1.97 Å, where Zn had 6 O at 2.07 to 2.16 Å. At a charge of 0, with three unpaired electrons and 92% of the atoms' spin on one Co, it has 6 O at 2.07 to 2.14 Å, where Zn had 6 O at 2.07 to 2.16 Å. At a charge of +2, with one unpaired electron and 48% of the atoms' spin on one Co, it has 6 O at 1.92 to 1.96 Å, where Zn had 6 O at 2.07 to 2.16 Å. At a charge of −1, with two unpaired electrons and 94% of the atoms' spin on one Co, it has 6 O at 2.13 to 2.26 Å, where Zn had 6 O at 2.07 to 2.16 Å.", "These energies put the crystal 10 meV per atom above its competing phases of other formulas, which is within the functional's error, so it is taken as level with them, which narrows the chemical potentials' range or fixes them.", "At a charge of −1 the defect can capture a hole from the valence-band top, which frees 5.40 eV. The atoms then move, by 2.4 amu^½ Å in mass-weighted distance, and give 1.22 eV to phonons, so the emission peaks at 4.18 eV. Of that relaxation, 0.45 eV is the correction for the cell's size, mostly for the ions' polarisation beyond it. The motion and its forces are only those within the cell. By the forces that set off that motion, the phonons' mean energy is 67 meV, and so the Huang–Rhys factor is 18. That makes the band 0.68 eV wide at half its height in the cold, and 0.73 eV at 300 K. The two states' parabolas cross 3.6 eV up, which is the classical barrier to capture without light. Any error in HSE06's gap passes into these energies. Stiff modes rule the phonons' mean energy, so the Huang–Rhys factor is a lower bound. This isn't the light of a transition within Co's own d or f shells, which wasn't calculated. The hole is taken from its band's edge, though by this method it first traps itself in this crystal, by 0.58 eV, which would lower the zero-phonon line by as much. In our tests in GaN, this method's emission peaks were 0.15 to 0.9 eV too low.", "Where Co has a partly filled d or f shell, its levels are less sure, since r²SCAN misplaces such a shell. The spin isn't settled, since with four unpaired electrons the charge of +1 lies only about 0.06 eV higher than with none.", "At a charge of +2, but for the move of the valence-band top to HSE06's, holes are bound hardly more deeply than in the perfect crystal, if at all, and may lie on the host. So that charge isn't counted. Whether a charge more positive than +1 is stable isn't known, since that turns on an energy that this method can't give.", "These numbers aren't settled, and are only for information. With the Fermi level at the valence-band top, the formation energy came out at −2.44 eV at a charge of +2. Counted from the valence-band top, the runs put the level (+2/+1) at 0.40 eV.", "O₂ is taken as no richer than at 1000 K and 1 bar, and all else is at 0 K. With the Fermi level less than 2.04 eV above the valence-band top, or less than 0.79 eV below the conduction-band bottom, its energy is below zero, so it would form until it had pushed the Fermi level back. When neutral it costs about nothing, so it mixes freely with the host.", "Only the nearest neighbours are listed, so longer bonds may be left out. HSE06 often makes so wide a gap too narrow, by a few tenths of an eV or, in the widest, by over 2 eV, so levels may lie further from one edge or both than is given, and one just inside the true gap may be missed. The edges' error also passes into the formation energies of charged states, and of those with a shallow or localised carrier."]}, "run_times": {"this_property": ["Our DFT code, r²SCAN single point (20 atoms, 45 k-points): 12 s on 4 vCPUs (AMD EPYC).", "Our DFT code, HSE06 single point with band energies (20 atoms, 30 k-points, bands at 2 k-points): 49 s on 16 vCPUs (AMD EPYC).", "Our DFT code, r²SCAN single point with band energies (20 atoms, 90 k-points, bands at 4 k-points): 29 s on 4 vCPUs (AMD EPYC).", "Our DFT code, r²SCAN DFPT Γ-point phonons, permittivity and Born charges with their ground state (20 atoms, 45 k-points, further k-points of its own for the field's response): 28 s on 16 vCPUs (AMD EPYC).", "pydefect, finite-size charge corrections, 31 runs: 2 to 3 s each on 4 vCPUs (AMD EPYC), summing to 80 s.", "Its runs, timed or not, include those on the perfect crystal, and any on an element, but not those behind its hull of competing phases."]}}